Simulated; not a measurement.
{"material": "amorphous Sb₅₉Te₃₀S₁₁", "family": "selector and phase-change alloys", "design": {"base": "Sb", "second": "S", "second_percent": 11, "third": "Te", "third_percent": 30, "fourth": null, "fourth_percent": 0}, "nominal_atomic_percent": {"S": 11.0, "Sb": 59.0, "Te": 30.0}, "method": "One cell of this glass, which learned potentials quenched from the melt and DFT then relaxed. One cell's values scatter about the glass's. The melts were cooled under a load, which was chosen to bring six trial glasses near their measured densities. So fast a quench leaves more disorder than a real glass has, and the composition may really crystallise or unmix. VASP then calculated the cells in r²SCAN+rVV10 at one k-point, without spin. A cell counts as relaxed if no force is over 0.15 eV/Å. A learned potential proposes how the ions follow a strain or a field, and directions in which it slides are pinned. That can leave one cell's modulus a fifth too high. The moduli are Voigt's averages, an upper bound. Neighbours are counted within 0.4 Å of the sum of their covalent radii but not across four-membered rings, and their means are over the atoms. The mean bond length averages each kind of bond's median. The formation energy is from the elements' crystals and molecules, whose runs had their own cutoff and k-meshes, with no correction. The electrons' responses are plain r²SCAN's. The spectrum is of independent electrons on a finer mesh, with the empty bands raised by HSE06's shift. Tauc's line is fitted where α is 100,000 to 400,000 per cm. The index is at 1550 nm, from that spectrum alone. The index leaves out the defects' absorption, below the Tauc gap or under 0.25 eV in r²SCAN. A nearly gapless cell's index can be a fifth from the others'.", "check_against_measurements": {"summary": "Against measurements on chalcogenide films and glasses, this method's mean error, and its root-mean-square error in a change, were: density 3% low and 4% (32 cases, and 1 with no value); Young's modulus 14% low and 20% (32 cases); index 7% high and 11% (18 cases); dielectric constant κ 4% high and 24% (8 cases, and 2 with no value); Tauc gap 22% low and 29% (27 cases). Over amorphous materials of all sorts, they were 1% high and 2% for 50 bond lengths, and 1% high and 13% for 53 coordination numbers. Between like materials the Tauc gap did no better than predicting no change. There were too few cases to judge dielectric constant κ. No formation energy or thermal conductivity was compared.", "properties": {"density": {"bar": "met", "least_change_taken_as_resolved": "10%"}, "Young's modulus": {"bar": "missed, with an error in a change of 20%, against a bar of 13% and 44% for predicting no change", "least_change_taken_as_resolved": "22%"}, "refractive index": {"bar": "missed, with an error in a change of 11%, against a bar of 3.5% and 22% for predicting no change", "least_change_taken_as_resolved": "13%"}, "mean bond length": {"bar": "missed, with an error in a change of 2.7% among films, against a bar of 2% and 22% for predicting no change", "least_change_taken_as_resolved": "4%"}, "mean coordination number": {"bar": "missed, with an error in a change of 13% (15% among films), against a bar of 10% and 69% for predicting no change", "least_change_taken_as_resolved": "17%"}}, "failed": {"Tauc gap, between like materials": "an error in a change of 29%, against a bar of 9% and 24% for predicting no change"}}, "atoms_in_the_cell": {"S": 11, "Sb": 58, "Te": 30}, "density_g_per_cm3": 5.651, "youngs_modulus_gpa": 21.045, "mean_coordination": 2.747, "mean_bond_length_angstrom": 2.832, "formation_energy_ev_per_atom": 0.019, "bulk_modulus_gpa": 20.241, "shear_modulus_gpa": 7.931, "failures": [], "structure_from_the_learned_potential": {"cubic_cell_side_angstrom": 14.65, "positions_angstrom": {"S": [[5.44, 10.433, 11.002], [10.718, 9.437, 11.993], [5.638, 6.217, 10.899], [11.736, 3.224, 6.54], [3.561, 2.975, 6.363], [5.257, 11.537, 1.898], [13.598, 2.384, 1.31], [4.408, 2.553, 2.374], [8.159, 12.3, 12.284], [10.044, 3.93, 2.353], [2.188, 6.307, 10.136]], "Sb": [[13.675, 11.579, 13.842], [6.821, 14.545, 6.151], [11.576, 2.366, 8.804], [14.467, 5.646, 10.253], [8.085, 9.111, 3.577], [5.28, 0.235, 2.156], [7.949, 9.869, 11.334], [0.678, 7.273, 13.549], [13.546, 14.535, 7.851], [1.203, 3.283, 0.753], [0.101, 3.952, 12.581], [9.216, 6.603, 2.471], [5.328, 12.111, 12.779], [14.598, 9.362, 0.784], [9.967, 8.469, 6.543], [4.907, 1.005, 9.696], [6.197, 4.072, 4.46], [5.38, 8.282, 3.035], [11.65, 0.011, 4.034], [9.115, 3.807, 9.965], [13.164, 12.441, 3.038], [7.032, 7.009, 7.425], [0.164, 12.039, 7.117], [9.785, 7.595, 14.461], [2.65, 8.751, 10.325], [13.073, 5.289, 6.972], [7.069, 3.005, 8.115], [2.849, 0.911, 7.552], [12.463, 3.824, 2.99], [3.143, 1.127, 13.452], [10.829, 11.574, 13.261], [12.832, 6.149, 1.331], [2.792, 9.782, 1.229], [11.595, 10.153, 9.468], [11.277, 13.269, 6.507], [8.296, 6.888, 10.075], [12.89, 8.268, 3.299], [3.045, 9.194, 7.369], [0.911, 13.198, 4.567], [12.368, 10.196, 6.457], [5.124, 5.163, 8.69], [7.751, 10.861, 1.283], [5.653, 4.231, 12.422], [6.769, 5.225, 1.863], [13.781, 14.055, 0.664], [3.438, 8.078, 13.353], [8.361, 3.053, 0.686], [2.154, 1.834, 3.062], [8.009, 12.067, 5.17], [2.216, 4.877, 7.157], [0.847, 7.597, 4.458], [3.421, 13.796, 11.358], [11.718, 1.324, 12.203], [9.154, 13.407, 2.91], [1.039, 6.055, 1.508], [8.838, 13.644, 10.073], [0.177, 12.116, 11.288], [5.158, 10.923, 4.347]], "Te": [[8.508, 1.514, 11.6], [14.434, 1.175, 5.454], [2.567, 11.359, 13.462], [12.092, 12.958, 10.441], [0.44, 3.28, 8.697], [6.27, 13.244, 8.708], [5.997, 0.877, 14.103], [4.008, 5.408, 14.4], [2.698, 11.842, 8.382], [9.583, 0.681, 7.607], [11.925, 4.139, 12.813], [10.974, 7.166, 8.894], [7.8, 1.223, 3.311], [0.026, 1.107, 12.054], [8.504, 4.457, 6.076], [5.821, 9.657, 7.534], [0.351, 4.695, 4.863], [8.968, 10.784, 8.588], [4.084, 14.141, 5.342], [4.579, 6.429, 5.004], [7.148, 8.643, 14.088], [8.566, 5.109, 13.267], [2.103, 10.44, 4.165], [10.752, 10.235, 1.192], [14.514, 9.318, 10.677], [11.318, 6.416, 4.948], [2.27, 14.105, 1.485], [3.212, 3.124, 11.219], [14.473, 8.283, 7.071], [10.97, 0.075, 14.645]]}}, "structure_relaxed_by_dft": {"cubic_cell_side_angstrom": 14.894, "positions_angstrom": {"S": [[5.525, 10.955, 11.3], [10.786, 9.599, 12.188], [6.049, 6.121, 11.205], [11.966, 3.303, 6.799], [3.735, 3.129, 6.536], [5.323, 11.852, 2.245], [13.612, 2.365, 1.407], [4.4, 2.596, 2.382], [8.396, 12.313, 12.603], [10.281, 3.335, 2.891], [2.393, 6.442, 10.694]], "Sb": [[13.823, 11.608, 14.086], [7.021, 14.702, 6.392], [12.391, 2.025, 8.878], [0.067, 5.773, 10.141], [8.173, 9.238, 3.552], [5.251, 0.256, 2.184], [7.915, 10.125, 11.56], [0.492, 7.293, 13.814], [13.843, 14.604, 7.758], [0.86, 3.317, 0.546], [14.857, 4.062, 12.534], [9.301, 6.837, 2.49], [5.234, 12.538, 13.143], [0.065, 9.488, 0.797], [10.286, 8.566, 6.746], [5.024, 1.02, 9.946], [6.253, 4.209, 4.515], [5.375, 8.66, 3.417], [11.576, 14.861, 4.093], [9.429, 3.923, 9.766], [13.338, 12.866, 2.993], [7.339, 7.042, 7.837], [0.563, 11.963, 6.348], [9.76, 7.728, 14.679], [2.792, 8.895, 10.443], [13.24, 5.428, 7.1], [7.139, 3.157, 8.231], [3.027, 1.064, 7.722], [12.602, 3.967, 3.007], [3.185, 1.211, 13.649], [10.892, 11.733, 13.4], [12.808, 6.278, 1.28], [3.016, 9.599, 1.061], [11.901, 10.34, 9.791], [11.442, 13.403, 6.599], [8.663, 6.685, 10.512], [13.096, 8.409, 3.224], [3.279, 9.144, 7.565], [0.798, 14.031, 4.3], [12.582, 10.387, 6.702], [5.274, 5.337, 8.958], [7.762, 11.019, 1.247], [5.74, 4.158, 12.806], [6.945, 5.313, 1.939], [13.816, 14.284, 0.435], [3.352, 7.82, 13.617], [8.619, 3.147, 1.0], [2.071, 1.908, 2.773], [8.023, 12.13, 5.393], [2.249, 4.99, 7.186], [0.844, 7.992, 4.426], [3.361, 14.114, 11.569], [11.685, 1.484, 12.318], [9.137, 13.462, 3.034], [0.764, 5.998, 1.488], [8.967, 13.881, 10.216], [0.234, 12.208, 11.591], [5.217, 11.307, 4.638]], "Te": [[8.698, 2.01, 11.74], [14.314, 1.295, 5.484], [2.689, 11.515, 13.913], [12.576, 13.152, 10.564], [0.685, 3.277, 8.845], [6.421, 13.348, 8.895], [6.041, 0.928, 14.375], [3.88, 5.28, 14.711], [2.782, 11.872, 8.161], [9.953, 0.643, 7.89], [12.055, 4.28, 12.921], [11.276, 7.33, 9.104], [7.745, 1.042, 3.377], [14.831, 1.285, 11.891], [8.596, 4.33, 6.07], [6.049, 9.559, 8.089], [0.382, 4.951, 5.031], [9.363, 11.275, 8.861], [4.306, 14.552, 5.572], [4.904, 6.614, 5.34], [7.132, 8.793, 14.259], [8.874, 5.118, 13.729], [1.744, 10.803, 4.023], [10.734, 10.544, 1.15], [0.03, 9.452, 10.884], [11.504, 6.548, 5.069], [2.239, 14.485, 1.059], [3.539, 3.271, 11.164], [14.723, 8.485, 7.064], [11.014, 0.066, 14.722]]}}, "run_times": ["melt and quench on a learned NEP in LAMMPS, and an anneal on PET-MAD-S 1.6, 6 runs (99 to 101 atoms): 799 to 2,328 s each on 4 vCPUs (AMD EPYC).", "r²SCAN+rVV10 relaxation in VASP, 5 runs (99 to 101 atoms): 787 to 1,649 s each on 16 vCPUs (AMD EPYC).", "r²SCAN response to a field in VASP, with no result, 2 runs: 59 to 18,163 s each on 16 vCPUs (AMD EPYC, Intel Xeon).", "r²SCAN+rVV10 elastic constants in VASP, 5 runs (99 to 101 atoms): 1,014 to 1,880 s each on 16 vCPUs (AMD EPYC, Intel Xeon).", "HSE06 levels in VASP, 4 runs (99 to 101 atoms): 151 to 262 s each on 16 vCPUs (AMD EPYC, Intel Xeon).", "r²SCAN optical spectrum in VASP, 4 runs (99 to 101 atoms): 660 to 847 s each on 16 vCPUs (AMD EPYC).", "r²SCAN response to a field in VASP, 2 runs (99 to 101 atoms): 5,823 to 13,686 s each on 16 vCPUs (AMD EPYC)."]}